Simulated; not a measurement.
{"formula": "NiRhIrPd", "space_group": "P4mm", "property": "magnetic ordering temperature, exchange couplings and magnons", "method": {"name": "r²SCAN linear response, with a classical Monte Carlo", "program": "The DFT code and UppASD 6.0.2"}, "notes": ["The spins are turned slightly, with all the electrons free to relax, and the energy is mapped on E = −Σ J e·e over pairs of unit vectors, so a positive J favours parallel spins.", "The Curie–Weiss temperature is much rougher than an ordering temperature, and can have the wrong sign where couplings compete.", "A coupling's neighbours are the number of such pairs that an atom of its first site has, on average.", "The values leave out spin–orbit coupling.", "The remaining notes are on the crystal's structure and ground state.", "r²SCAN can give a metal moments that are too large, or that the real one lacks, and can choose the wrong order."], "caution": "Some of these results are doubtful; see the notes after them.", "values": {"neel_temperature_K": 142, "mean_field_temperature_K": 186, "curie_weiss_temperature_K": 67, "model_keeps_the_order": true, "magnon_bandwidth_meV": 211, "mean_spins_with_what_they_induce_μB": {"Ni": 1.0, "Rh": 0.38}, "chief_couplings": [{"pair": "Ni–Ni", "distance_Å": 2.7, "neighbours": 4, "spins": "parallel", "J_meV": 5.46}, {"pair": "Ni–Ni", "distance_Å": 3.82, "neighbours": 4, "spins": "parallel", "J_meV": 3.34}, {"pair": "Rh–Rh", "distance_Å": 2.7, "neighbours": 4, "spins": "parallel", "J_meV": 1.97}, {"pair": "Rh–Rh", "distance_Å": 3.82, "neighbours": 4, "spins": "parallel", "J_meV": 0.2}, {"pair": "Rh–Rh", "distance_Å": 5.4, "neighbours": 4, "spins": "parallel", "J_meV": -0.92}, {"pair": "Ni–Rh", "distance_Å": 3.55, "neighbours": 1, "spins": "opposed", "J_meV": 1.12}, {"pair": "Ni–Rh", "distance_Å": 3.81, "neighbours": 1, "spins": "parallel", "J_meV": 0.72}, {"pair": "Ni–Rh", "distance_Å": 4.46, "neighbours": 4, "spins": "opposed", "J_meV": 1.4}, {"pair": "Ni–Rh", "distance_Å": 4.67, "neighbours": 4, "spins": "parallel", "J_meV": 1.22}, {"pair": "Ni–Rh", "distance_Å": 5.21, "neighbours": 4, "spins": "opposed", "J_meV": -5.4}]}, "structure": {"cell": {"a": 2.701, "c": 7.352}, "sites": [["Ni", "1a", 0, 0, 0], ["Rh", "1a", 0, 0, 0.4823], ["Ir", "1b", 0.5, 0.5, 0.2307], ["Pd", "1b", 0.5, 0.5, 0.7556]], "relaxed_in": "r²SCAN", "starting_structure": "a calculated one from the Alexandria database"}, "ground_state": {"method": "r²SCAN", "program": "dft", "energy_above_hull_meV_per_atom": 51, "magnetic_order": "antiferromagnetic", "kind_of_order_is_decided_in_this_method": false}, "notes_on_the_results": {"notes": ["In this calculation it is a metal. The moments on Ir (0.15 μB) and Pd (0.23 μB) count as induced, and not as spins. Induced moments are by Hirshfeld's partitioning.", "All of one atom's couplings add up to: Ni +58.4, Rh +30.4 meV. In such a sum each counts as positive where it favours this order. The model fades them out between 12 and 24 Å, and each sum is of the faded ones, though the chief couplings are given whole. In the model, parallel spins lie 23 meV per spin above this order, with the structure held.", "In the model this order is stable against every small turn, so no spiral, canting or other order lies lower.", "In one direction its order has next to no stiffness, since its layers or chains are hardly coupled or since couplings cancel, and a lone layer or chain of such spins never quite orders. So the Monte Carlo's figure is only an estimate: the temperature at which the order spreads across the finite sample that was simulated, or across one of its layers. Whether and where the real crystal orders would depend on its anisotropy and on quantum fluctuations, which are left out. Couplings that oppose this order cancel 37% of those that favour it. The Monte Carlo's figure is sensitive to errors in that share.", "The magnons are from linear spin-wave theory without anisotropy, and long waves travel at 24 km/s in the fastest direction. The long waves' speed in the slowest direction couldn't be settled. But the long waves depend too much on distant couplings for that to be given as a value. The higher magnons would be broadened by the electrons' spin flips. The model holds these small moments at a fixed size, so its magnons may be far off.", "The response is on a k-mesh of 800 points, with a smearing of 0.1 eV.", "Moments this small change their size as they turn, which the model leaves out, so the temperatures may be wrong by a factor of two or more.", "A metal's distant couplings converge slowly. In our test on 142 metals of up to 16 atoms, by the force theorem, a k-mesh 1.5 times as fine, with the couplings faded out by 36 Å, changed the mean-field temperature by a median 1%. It changed those stiffnesses and magnon speeds that we would give as values by a median 3%, and one in ten by over 14%, and it reversed the order's stability against small turns in 9 of the metals.", "The remaining notes are on the crystal's structure and ground state.", "The magnetic order is undecided, since the lowest states are too close to rank with confidence."]}, "run_times": {"this_property": ["r²SCAN single point (8 atoms, 128 k-points, spin-polarised, light settings): 17 s on 4 vCPUs (Intel Xeon).", "r²SCAN single point with exchange couplings (8 atoms, 800 k-points, spin-polarised): 28 min on 8 vCPUs (Intel Xeon).", "UppASD, classical Heisenberg Monte Carlo temperature scan with the model's ground state and spin waves (4 spins and 4,240 couplings per cell, supercells of some thousands of spins): 17 min on 4 vCPUs (AMD EPYC).", "Together these used 4.9 vCPU-hours."]}}